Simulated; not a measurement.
{"formula": "TaO2", "space_group": "P4_2/mnm", "property": "surface energy and work function", "of": {"face": "(0 0 1)", "termination": "half a plane of TaO2, with TaO2 at 1.43 Å beneath it as cut"}, "method": {"name": "r²SCAN on a slab", "program": "dft", "known_error": "In our r²SCAN tests, work functions were 0.2 eV too low on average and up to 0.7 (37 faces of 16 crystals), and five elements' mean surface energies within 21% of measurement; compounds' are untested."}, "notes": ["The surface stress is rough: in our test on one face of a metal, it went from 0.8 to 1.9 N/m with the mesh and the thickness.", "The cut leaves half of one plane on each side, and a face that ends in a whole plane can have very different values.", "The cut breaks 16.2 Ta–O (2.08 Å) bonds per nm², for the two new faces together.", "The slab is bare and stoichiometric. A learned potential (PET-OMat) chose its cut and starting positions, from which r²SCAN relaxed it, with its middle held. A reconstruction may have been missed, and no other thickness was tried.", "The values leave out spin–orbit coupling.", "The remaining notes are on the crystal's structure and ground state.", "A real form can lie above another if it is made at high pressure or temperature. DFT can also misrank two forms, as r²SCAN puts rutile above anatase, and hcp Co above bcc."], "structure": {"cell": {"a": 4.963, "c": 2.852}, "sites": [["Ta", "2a", 0, 0, 0], ["O", "4f", 0.2849, 0.2849, 0]], "relaxed_in": "r²SCAN", "starting_structure": "a calculated one from the Materials Project", "slab": {"atoms": 60, "thickness_A": 14.3, "surface_cell": {"a": 7.02, "b": 7.02, "gamma": 90.0}}}, "values": {"surface_energy_J_per_m2": 1.42, "work_function_eV": 3.33, "tensile_surface_stress_averaged_over_directions_N_per_m": 2.2, "outer_atoms_move_out_from_slab_middle_A": {"Ta": -0.26, "O": 0.0}}, "ground_state": {"method": "r²SCAN", "program": "dft", "energy_above_hull_meV_per_atom": 84, "magnetic_order": "none"}, "notes_on_the_results": {"notes": ["Another cut of this face gives 1.48 J/m².", "The remaining notes are on the crystal's structure and ground state.", "Another structure of this formula, in space group I4_1/a, lies 44 meV per atom below the crystal."]}, "run_times": {"this_property": ["The learned potential PET-OMat, first guess at the structure, which DFT may not use (6 atoms): 10 s on 4 vCPUs (Intel Xeon).", "The learned potential PET-OMat, screening and relaxations of candidate slabs, 3 runs (at most 112 atoms): from 48 s (1 face) to 3.5 min (11 faces) on 16 vCPUs (Intel Xeon), summing to 5.6 min.", "r²SCAN relaxation in a fixed cell, 4 runs (cell with vacuum): from 98 s (30 atoms, 64 k-points, 5 steps) to 5.0 min (60 atoms, 36 k-points, 6 steps) on 16 vCPUs, summing to 11 min.", "r²SCAN single point, 5 runs: from 12 s (12 atoms, 1,472 k-points) to 2.3 min (60 atoms, 64 k-points, cell with vacuum) on 16 vCPUs, summing to 3.8 min.", "r²SCAN single point, 3 runs (6 atoms): from 7 s (2,783 k-points) to 18 s (2,888 k-points) on 4 vCPUs (AMD EPYC), summing to 37 s.", "Together these used 5.4 vCPU-hours.", "These runs were for 4 cuts of its faces together."]}}